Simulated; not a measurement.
{"formula": "BaIrSnGe", "space_group": "P4/nmm", "property": "Mössbauer parameters", "of": {"nucleus": "119Sn"}, "method": {"name": "r²SCAN", "program": "dft", "known_error": "In our tests its isomer shifts missed 27 measured ones by 0.12 mm/s on average, and its splittings were typically a quarter off, and too large for tin(II)."}, "notes": ["The parameters are for atoms at rest. Velocities are for the γ ray of 23.87 keV. The splitting has the sign of eQVzz, for the excited level's tabulated quadrupole moment Q of −132 mb (Stone, IAEA, INDC(NDS)-0833, 2021).", "The isomer shift is against CaSnO₃ or SnO₂, from the density at the nucleus by a straight line that is fitted to the measured shifts of 27 sites. How well it ranks similar crystals hasn't been tested.", "Spin–orbit coupling is left out, which can move the gradients at and beside Ir and Sn. In our tests it moved some heavy elements' by next to nothing, and Bi's in Bi₂Se₃ by over half."], "structure": {"origin_choice": 2, "cell": {"a": 4.217, "c": 12.179}, "sites": [["Ba", "2c", 0.25, 0.25, 0.2422], ["Ir", "2a", 0.75, 0.25, 0], ["Sn", "2b", 0.75, 0.25, 0.5], ["Ge", "2c", 0.25, 0.25, 0.8952]], "relaxed_in": "r²SCAN", "starting_structure": "a calculated one from the Alexandria database"}, "values": {"sites": {"Sn": {"isomer_shift_mm_per_s": 2.29, "quadrupole_splitting_mm_per_s": 0.97, "Vzz_1e21_V_per_m2": -11.7, "asymmetry": 0, "Vzz_axis": "along c"}}}, "ground_state": {"method": "r²SCAN", "program": "dft", "energy_above_hull_meV_per_atom": 96, "magnetic_order": "none"}, "notes_on_the_results": {"notes": ["At Sn, a coarser mesh of k-points changes the quadrupole splitting by 0.14 mm/s.", "By Löwdin's projections, Sn's valence shell holds 1.46 s and 2.66 p electrons, of which the p orbital along the axis of Vzz holds 1.05 electrons, and the two across it 0.80 each on average. These counts move charge from anions to cations, so they compare only between sites with like neighbours, and to about 0.03 electron. In our tests such counts followed large changes of a gradient, but not always those of about 10%. In a few test crystals an s electron was worth about +3.6 mm/s of shift, and a p electron −0.4."]}, "run_times": {"this_property": ["r²SCAN single point with electric field gradients (8 atoms, 1,960 k-points): 13 s on 16 vCPUs (AMD EPYC).", "r²SCAN single point with electric field gradients (8 atoms, 864 k-points): 20 s on 4 vCPUs (AMD EPYC).", "r²SCAN single point (8 atoms, 392 k-points): 20 s on 4 vCPUs (AMD EPYC).", "Together these used 6.1 vCPU-minutes."]}}